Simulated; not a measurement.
{"formula": "RbPu2F7", "space_group": "Cmmm", "property": "band gap", "method": {"name": "HSE06, without phonons or spin–orbit coupling", "program": "dft", "known_error": "We have no test on such magnets, and in our tests on four magnetic dioxides of actinides HSE06 missed the measured gap by 0.3 eV on average."}, "notes": ["The least direct gap is taken within one spin.", "Spin–orbit coupling, which is left out, splits a partly filled f shell, and may change this gap markedly.", "Coordinates of k are in the reciprocal axes of the conventional cell.", "The remaining notes are on the crystal's structure and ground state.", "A partly filled 5f shell has several states in r²SCAN, and a calculation can end in one that is up to 0.1 eV per atom above the lowest, with another gap and another ranking of the magnetic orders.", "r²SCAN puts the filled 5f levels of plutonium too high and the empty ones too low, so the real gap may be much wider than r²SCAN's, as it was by 1.5 to 2 eV in our tests of three dioxides.", "r²SCAN can choose the wrong magnetic order, or give one to a crystal that really has none."], "caution": "The crystal's structure or ground state is in some doubt; see the notes after the results.", "structure": {"cell": {"a": 7.351, "b": 11.951, "c": 4.542}, "sites": [["Rb", "2a", 0, 0, 0], ["Pu", "4j", 0, 0.3077, 0.5], ["F", "2c", 0.5, 0, 0.5], ["F", "4i", 0, 0.2899, 0], ["F", "8q", 0.1873, 0.1451, 0.5]], "relaxed_in": "r²SCAN", "starting_structure": "a calculated one from the Alexandria database"}, "values": {"band_gap_eV": 3.73, "gap_type": "indirect, but nearly direct", "valence_top_at": "zone-boundary point k = (0, 1, 0)", "conduction_bottom_at": "Γ", "least_direct_gap_eV": 3.75, "least_direct_gap_at": "Γ", "band_gap_with_spin_orbit_eV": null}, "ground_state": {"method": "r²SCAN", "program": "dft", "energy_above_hull_meV_per_atom": 81, "band_gap_eV": 1.12, "band_gap_with_spin_orbit_eV": 0.75, "magnetic_order": "ferromagnetic"}, "notes_on_the_results": {"notes": ["Both edges belong to the majority spin.", "HSE06 with spin–orbit coupling isn't set up here for magnets. The change that the coupling makes in r²SCAN would leave a gap of 3.36 eV, but what it does to this partly filled shell there needn't hold in HSE06.", "The remaining notes are on the crystal's structure and ground state.", "The ground state's moments on plutonium are the spins alone, without the orbital moments that spin–orbit coupling brings. The real moments on plutonium, and their order, may be quite different, or they may vanish."]}, "run_times": {"this_property": ["HSE06 single point with band energies, 2 runs (10 atoms, 45 k-points, bands at 5 k-points, spin-polarised): 98 s to 2.5 min each on 16 vCPUs (Intel Xeon).", "PBEsol+U single point, 2 runs (10 atoms, 12 k-points, spin-polarised): 9 s each on 4 vCPUs.", "PBEsol+U search for the lowest filling of the orbitals (10 atoms, 12 k-points, spin-polarised, light settings): 29 s on 4 vCPUs (Intel Xeon).", "Together these used 70 vCPU-minutes."]}}